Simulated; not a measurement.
{"material": "amorphous Sr₀.₅Ti₀.₅O₀.₉₁N₀.₃₉ on GaN", "family": "amorphous insulators on GaN and silicon carbide", "design": {"channel": "GaN", "host": "Ti", "guest": "Sr", "share": 0.5, "nitrogen": 0.3}, "what": "one periodic stack of amorphous Sr₀.₅Ti₀.₅O₀.₉₁N₀.₃₉ and GaN(0001), with two interfaces", "formula": "Ga120Sr25Ti25H18N142O51", "method": "Quenched from the melt with the learned potential PET-MAD, and partly relaxed in r²SCAN with the channel's inner planes held. The barriers use this stack's line-up, HSE06 edges for the channel, and dielectric-dependent PBE0 edges for the vibrating glass. The channel is two mirrored halves, whose backs are capped with hydrogen and face each other across a gap.", "check_against_measurements": {"summary": "Barriers for holes were compared with 18 photoemission values from three groups, mostly of simple oxides on GaN. A change of insulator within one group's values was 0.63 eV off, against 1.03 eV for predicting no change, but among the metal oxides alone it was hardly better than predicting no change. Barriers for electrons failed the same check (1.6 eV off, no better than no change), and oxynitrides, the interface's own dipole and the other properties are unchecked.", "properties": {"barrier for holes": {"bar": "missed, with an error in a change of 0.63 eV, where 0.5 was allowed and predicting no change gives 1.03", "least_change_taken_as_resolved": "0.65 eV"}}, "failed": {"barrier for electrons": "an error in a change of 1.63 eV, against a bar of 0.50 and 1.60 for predicting no change"}}, "known_limit": "Against 12 measured cases on GaN and SiC, ten of this method's conduction edges were within about 0.8 eV, as often high as low. MgO's was about 3 eV too low, and that of an oxide of Al and Ti 1.5 eV too high. So a change in the barrier for electrons between insulators was no better than predicting none.", "caveats": ["By our own rule, a cell is partly crystallised if its cations' strongest Bragg peak is over half a perfect crystal's. Glassy ones have 0.15 to 0.4 of it, and some lie between.", "The hybrid's gaps of these glasses can miss those of real films by about 2 eV either way. Silica's is 9.9 eV against a measured 8.9 (Afanas'ev and Stesmans, 2000), and MgO's barriers on GaN are 2.3 eV for holes and 0.1 for electrons, against a measured 1.2 and 2.8 (Supardan and colleagues, 2019)."], "against_photoemission": "This very pair wasn't compared. In the check's TiO₂ on GaN, the insulator's conduction edge over the channel's valence edge is 0.53 eV above one group's measured value, and the barrier for holes is 0.34 eV above one group's measured value. Nitrogen moves the valence edge, and this design may miss by another amount.", "quench_ps": 13.8, "partly_crystallised": false, "strongest_bragg_peak_of_the_cations": 0.181, "barriers_ev": {"electrons": 1.117, "holes": -0.117}, "r2scan_gap_at_one_k_point_ev": 1.365, "largest_force_left_ev_angstrom": 0.347, "structure_from_learned_potential": {"lattice_angstrom": [[9.567, 5.524, 0.0], [-9.567, 5.524, 0.0], [0.0, 0.0, 49.889]], "sites_fractional": [["Ga", 0.9961, 0.5032, 0.5554], ["Ga", 0.1573, 0.8504, 0.562], ["Ga", 0.011, 0.9999, 0.5603], ["Ga", 0.1756, 0.3448, 0.5569], ["Ga", 0.3274, 0.6876, 0.5634], ["Ga", 0.3138, 0.1522, 0.5634], ["Ga", 0.4808, 0.4834, 0.5642], ["Ga", 0.6631, 0.8241, 0.5659], ["Ga", 0.5109, 0.0047, 0.5627], ["Ga", 0.6556, 0.3303, 0.5643], ["Ga", 0.8258, 0.6601, 0.5644], ["Ga", 0.8423, 0.1582, 0.5668], ["N", 0.1572, 0.676, 0.5492], ["N", 0.3395, 0.9995, 0.5497], ["N", 0.1651, 0.1758, 0.5473], ["N", 0.3329, 0.5172, 0.5494], ["N", 0.5042, 0.8363, 0.5497], ["N", 0.4876, 0.3211, 0.55], ["N", 0.6542, 0.6524, 0.5516], ["N", 0.8352, 0.9927, 0.5505], ["N", 0.6787, 0.1743, 0.5514], ["N", 0.8241, 0.4935, 0.55], ["N", 0.9857, 0.824, 0.5473], ["N", 0.0008, 0.3353, 0.551], ["Ga", 0.168, 0.6698, 0.5097], ["Ga", 0.3353, 0.0002, 0.5105], ["Ga", 0.1669, 0.1666, 0.5087], ["Ga", 0.3359, 0.5042, 0.51], ["Ga", 0.5019, 0.8344, 0.5109], ["Ga", 0.4985, 0.3317, 0.5108], ["Ga", 0.6651, 0.6656, 0.5118], ["Ga", 0.8325, 0.9981, 0.5113], ["Ga", 0.6687, 0.1682, 0.5116], ["Ga", 0.8295, 0.4995, 0.51], ["Ga", 0.9979, 0.8313, 0.5094], ["Ga", 0.9982, 0.3309, 0.5096], ["N", 0.0, 0.5, 0.4975], ["N", 0.1667, 0.8333, 0.4975], ["N", 0.0, 0.0, 0.4975], ["N", 0.1667, 0.3333, 0.4975], ["N", 0.3333, 0.6667, 0.4975], ["N", 0.3333, 0.1667, 0.4975], ["N", 0.5, 0.5, 0.4975], ["N", 0.6667, 0.8333, 0.4975], ["N", 0.5, 0.0, 0.4975], ["N", 0.6667, 0.3333, 0.4975], ["N", 0.8333, 0.6667, 0.4975], ["N", 0.8333, 0.1667, 0.4975], ["Ga", 0.0, 0.5, 0.4583], ["Ga", 0.1667, 0.8333, 0.4583], ["Ga", 0.0, 0.0, 0.4583], ["Ga", 0.1667, 0.3333, 0.4583], ["Ga", 0.3333, 0.6667, 0.4583], ["Ga", 0.3333, 0.1667, 0.4583], ["Ga", 0.5, 0.5, 0.4583], ["Ga", 0.6667, 0.8333, 0.4583], ["Ga", 0.5, 0.0, 0.4583], ["Ga", 0.6667, 0.3333, 0.4583], ["Ga", 0.8333, 0.6667, 0.4583], ["Ga", 0.8333, 0.1667, 0.4583], ["N", 0.1667, 0.6667, 0.4455], ["N", 0.3333, 1.0, 0.4455], ["N", 0.1667, 0.1667, 0.4455], ["N", 0.3333, 0.5, 0.4455], ["N", 0.5, 0.8333, 0.4455], ["N", 0.5, 0.3333, 0.4455], ["N", 0.6667, 0.6667, 0.4455], ["N", 0.8333, 1.0, 0.4455], ["N", 0.6667, 0.1667, 0.4455], ["N", 0.8333, 0.5, 0.4455], ["N", 0.0, 0.8333, 0.4455], ["N", 1.0, 0.3333, 0.4455], ["Ga", 0.1667, 0.6667, 0.4062], ["Ga", 0.3333, 1.0, 0.4062], ["Ga", 0.1667, 0.1667, 0.4062], ["Ga", 0.3333, 0.5, 0.4062], ["Ga", 0.5, 0.8333, 0.4062], ["Ga", 0.5, 0.3333, 0.4062], ["Ga", 0.6667, 0.6667, 0.4062], ["Ga", 0.8333, 1.0, 0.4062], ["Ga", 0.6667, 0.1667, 0.4062], ["Ga", 0.8333, 0.5, 0.4062], ["Ga", 0.0, 0.8333, 0.4062], ["Ga", 1.0, 0.3333, 0.4062], ["N", 0.0, 0.5, 0.3934], ["N", 0.1667, 0.8333, 0.3934], ["N", 0.0, 0.0, 0.3934], ["N", 0.1667, 0.3333, 0.3934], ["N", 0.3333, 0.6667, 0.3934], ["N", 0.3333, 0.1667, 0.3934], ["N", 0.5, 0.5, 0.3934], ["N", 0.6667, 0.8333, 0.3934], ["N", 0.5, 0.0, 0.3934], ["N", 0.6667, 0.3333, 0.3934], ["N", 0.8333, 0.6667, 0.3934], ["N", 0.8333, 0.1667, 0.3934], ["Ga", 0.0, 0.5, 0.3542], ["Ga", 0.1667, 0.8333, 0.3542], ["Ga", 0.0, 0.0, 0.3542], ["Ga", 0.1667, 0.3333, 0.3542], ["Ga", 0.3333, 0.6667, 0.3542], ["Ga", 0.3333, 0.1667, 0.3542], ["Ga", 0.5, 0.5, 0.3542], ["Ga", 0.6667, 0.8333, 0.3542], ["Ga", 0.5, 0.0, 0.3542], ["Ga", 0.6667, 0.3333, 0.3542], ["Ga", 0.8333, 0.6667, 0.3542], ["Ga", 0.8333, 0.1667, 0.3542], ["N", 0.1667, 0.6667, 0.3413], ["N", 0.3333, 1.0, 0.3413], ["N", 0.1667, 0.1667, 0.3413], ["N", 0.3333, 0.5, 0.3413], ["N", 0.5, 0.8333, 0.3413], ["N", 0.5, 0.3333, 0.3413], ["N", 0.6667, 0.6667, 0.3413], ["N", 0.8333, 1.0, 0.3413], ["N", 0.6667, 0.1667, 0.3413], ["N", 0.8333, 0.5, 0.3413], ["N", 0.0, 0.8333, 0.3413], ["N", 1.0, 0.3333, 0.3413], ["H", 0.3333, 1.0, 0.3209], ["H", 0.1667, 0.1667, 0.3209], ["H", 0.3333, 0.5, 0.3209], ["H", 0.5, 0.8333, 0.3209], ["H", 0.6667, 0.6667, 0.3209], ["H", 0.6667, 0.1667, 0.3209], ["H", 0.8333, 0.5, 0.3209], ["H", 0.0, 0.8333, 0.3209], ["H", 1.0, 0.3333, 0.3209], ["Ga", 0.9964, 0.5034, 0.0003], ["Ga", 0.1638, 0.8334, 0.0106], ["Ga", 0.0001, 0.9991, 0.0007], ["Ga", 0.1477, 0.323, 0.9987], ["Ga", 0.3311, 0.6725, 0.9959], ["Ga", 0.3238, 0.1779, 0.9998], ["Ga", 0.4945, 0.4988, 0.0064], ["Ga", 0.6639, 0.8361, 0.9998], ["Ga", 0.5104, 0.0063, 0.9966], ["Ga", 0.6706, 0.3365, 0.9941], ["Ga", 0.827, 0.6671, 0.0], ["Ga", 0.8571, 0.1764, 0.9987], ["N", 0.1663, 0.667, 0.0136], ["N", 0.3337, 0.0066, 0.0108], ["N", 0.1582, 0.1664, 0.0154], ["N", 0.3241, 0.4977, 0.0101], ["N", 0.4965, 0.8346, 0.0119], ["N", 0.5023, 0.3336, 0.0119], ["N", 0.661, 0.6675, 0.0135], ["N", 0.8325, 0.9996, 0.0129], ["N", 0.6781, 0.1735, 0.0096], ["N", 0.8283, 0.5019, 0.0118], ["N", 0.994, 0.8301, 0.0145], ["N", 0.0013, 0.3465, 0.0154], ["Ga", 0.1665, 0.6628, 0.053], ["Ga", 0.3377, 0.0045, 0.0521], ["Ga", 0.1654, 0.1667, 0.053], ["Ga", 0.3293, 0.4993, 0.0516], ["Ga", 0.4993, 0.8336, 0.0511], ["Ga", 0.5017, 0.332, 0.052], ["Ga", 0.6674, 0.6685, 0.0529], ["Ga", 0.8333, 0.0008, 0.0519], ["Ga", 0.6698, 0.1687, 0.0501], ["Ga", 0.8322, 0.4992, 0.0512], ["Ga", 0.9965, 0.8333, 0.0537], ["Ga", 0.9997, 0.3341, 0.053], ["N", 0.0, 0.5, 0.0649], ["N", 0.1667, 0.8333, 0.0649], ["N", 0.0, 0.0, 0.0649], ["N", 0.1667, 0.3333, 0.0649], ["N", 0.3333, 0.6667, 0.0649], ["N", 0.3333, 0.1667, 0.0649], ["N", 0.5, 0.5, 0.0649], ["N", 0.6667, 0.8333, 0.0649], ["N", 0.5, 0.0, 0.0649], ["N", 0.6667, 0.3333, 0.0649], ["N", 0.8333, 0.6667, 0.0649], ["N", 0.8333, 0.1667, 0.0649], ["Ga", 0.0, 0.5, 0.1041], ["Ga", 0.1667, 0.8333, 0.1041], ["Ga", 0.0, 0.0, 0.1041], ["Ga", 0.1667, 0.3333, 0.1041], ["Ga", 0.3333, 0.6667, 0.1041], ["Ga", 0.3333, 0.1667, 0.1041], ["Ga", 0.5, 0.5, 0.1041], ["Ga", 0.6667, 0.8333, 0.1041], ["Ga", 0.5, 0.0, 0.1041], ["Ga", 0.6667, 0.3333, 0.1041], ["Ga", 0.8333, 0.6667, 0.1041], ["Ga", 0.8333, 0.1667, 0.1041], ["N", 0.1667, 0.6667, 0.1169], ["N", 0.3333, 1.0, 0.1169], ["N", 0.1667, 0.1667, 0.1169], ["N", 0.3333, 0.5, 0.1169], ["N", 0.5, 0.8333, 0.1169], ["N", 0.5, 0.3333, 0.1169], ["N", 0.6667, 0.6667, 0.1169], ["N", 0.8333, 1.0, 0.1169], ["N", 0.6667, 0.1667, 0.1169], ["N", 0.8333, 0.5, 0.1169], ["N", 0.0, 0.8333, 0.1169], ["N", 1.0, 0.3333, 0.1169], ["Ga", 0.1667, 0.6667, 0.1562], ["Ga", 0.3333, 1.0, 0.1562], ["Ga", 0.1667, 0.1667, 0.1562], ["Ga", 0.3333, 0.5, 0.1562], ["Ga", 0.5, 0.8333, 0.1562], ["Ga", 0.5, 0.3333, 0.1562], ["Ga", 0.6667, 0.6667, 0.1562], ["Ga", 0.8333, 1.0, 0.1562], ["Ga", 0.6667, 0.1667, 0.1562], ["Ga", 0.8333, 0.5, 0.1562], ["Ga", 0.0, 0.8333, 0.1562], ["Ga", 1.0, 0.3333, 0.1562], ["N", 0.0, 0.5, 0.169], ["N", 0.1667, 0.8333, 0.169], ["N", 0.0, 0.0, 0.169], ["N", 0.1667, 0.3333, 0.169], ["N", 0.3333, 0.6667, 0.169], ["N", 0.3333, 0.1667, 0.169], ["N", 0.5, 0.5, 0.169], ["N", 0.6667, 0.8333, 0.169], ["N", 0.5, 0.0, 0.169], ["N", 0.6667, 0.3333, 0.169], ["N", 0.8333, 0.6667, 0.169], ["N", 0.8333, 0.1667, 0.169], ["Ga", 0.0, 0.5, 0.2082], ["Ga", 0.1667, 0.8333, 0.2082], ["Ga", 0.0, 0.0, 0.2082], ["Ga", 0.1667, 0.3333, 0.2082], ["Ga", 0.3333, 0.6667, 0.2082], ["Ga", 0.3333, 0.1667, 0.2082], ["Ga", 0.5, 0.5, 0.2082], ["Ga", 0.6667, 0.8333, 0.2082], ["Ga", 0.5, 0.0, 0.2082], ["Ga", 0.6667, 0.3333, 0.2082], ["Ga", 0.8333, 0.6667, 0.2082], ["Ga", 0.8333, 0.1667, 0.2082], ["N", 0.1667, 0.6667, 0.2211], ["N", 0.3333, 1.0, 0.2211], ["N", 0.1667, 0.1667, 0.2211], ["N", 0.3333, 0.5, 0.2211], ["N", 0.5, 0.8333, 0.2211], ["N", 0.5, 0.3333, 0.2211], ["N", 0.6667, 0.6667, 0.2211], ["N", 0.8333, 1.0, 0.2211], ["N", 0.6667, 0.1667, 0.2211], ["N", 0.8333, 0.5, 0.2211], ["N", 0.0, 0.8333, 0.2211], ["N", 1.0, 0.3333, 0.2211], ["H", 0.3333, 1.0, 0.2415], ["H", 0.1667, 0.1667, 0.2415], ["H", 0.3333, 0.5, 0.2415], ["H", 0.5, 0.8333, 0.2415], ["H", 0.6667, 0.6667, 0.2415], ["H", 0.6667, 0.1667, 0.2415], ["H", 0.8333, 0.5, 0.2415], ["H", 0.0, 0.8333, 0.2415], ["H", 1.0, 0.3333, 0.2415], ["O", 0.7608, 0.4691, 0.8297], ["O", 0.075, 0.7939, 0.6434], ["Ti", 0.4678, 0.1198, 0.8845], ["O", 0.318, 0.7174, 0.8771], ["N", 0.6673, 0.0265, 0.6519], ["Ti", 0.2908, 0.0557, 0.7819], ["Sr", 0.916, 0.887, 0.7705], ["O", 0.6557, 0.828, 0.8885], ["N", 0.3746, 0.4629, 0.7106], ["O", 0.5908, 0.732, 0.6904], ["Ti", 0.8407, 0.8582, 0.9468], ["N", 0.5781, 0.9996, 0.726], ["O", 0.2641, 0.7091, 0.8213], ["N", 0.544, 0.9114, 0.8408], ["Sr", 0.8077, 0.583, 0.6463], ["Ti", 0.0221, 0.1652, 0.853], ["Sr", 0.4823, 0.6272, 0.8672], ["Sr", 0.0459, 0.6431, 0.7975], ["O", 0.827, 0.015, 0.925], ["O", 0.855, 0.6635, 0.5999], ["O", 0.2486, 0.9846, 0.7449], ["O", 0.1325, 0.1901, 0.913], ["O", 0.3323, 0.9862, 0.8618], ["O", 0.5291, 0.5575, 0.8208], ["O", 0.7628, 0.1795, 0.8196], ["N", 0.4597, 0.0444, 0.7773], ["Sr", 0.0703, 0.5374, 0.6869], ["N", 0.0316, 0.1814, 0.8167], ["Ti", 0.7035, 0.6005, 0.8286], ["N", 0.3635, 0.2412, 0.7854], ["Ti", 0.2986, 0.5566, 0.7323], ["N", 0.2537, 0.935, 0.6905], ["Ti", 0.6779, 0.9887, 0.616], ["O", 0.8666, 0.1849, 0.7158], ["Sr", 0.7666, 0.2701, 0.6257], ["N", 0.1533, 0.0013, 0.5883], ["Ti", 0.078, 0.8781, 0.6737], ["O", 0.6752, 0.3604, 0.9576], ["O", 0.862, 0.144, 0.7652], ["Ti", 0.7369, 0.9968, 0.7394], ["O", 0.3514, 0.0792, 0.913], ["Sr", 0.5265, 0.859, 0.9289], ["O", 0.3777, 0.4707, 0.9067], ["Ti", 0.0187, 0.8749, 0.833], ["Sr", 0.1585, 0.188, 0.6198], ["Sr", 0.8484, 0.5698, 0.9306], ["N", 0.5163, 0.4688, 0.6528], ["Ti", 0.4505, 0.5547, 0.6793], ["N", 0.2638, 0.7128, 0.7235], ["O", 0.856, 0.8067, 0.6688], ["Ti", 0.6937, 0.4031, 0.8668], ["O", 0.1119, 0.7211, 0.923], ["O", 0.0115, 0.9928, 0.8627], ["Ti", 0.947, 0.322, 0.7426], ["Ti", 0.6756, 0.0826, 0.8532], ["O", 0.0107, 0.7254, 0.7537], ["O", 0.5383, 0.3186, 0.8888], ["O", 0.6366, 0.36, 0.6018], ["O", 0.5033, 0.0121, 0.9606], ["Sr", 0.3078, 0.9333, 0.6209], ["O", 0.0041, 0.7247, 0.7005], ["N", 0.374, 0.3917, 0.5974], ["O", 0.7455, 0.5084, 0.7721], ["Ti", 0.1707, 0.8164, 0.7226], ["Sr", 0.9047, 0.8716, 0.6188], ["Ti", 0.354, 0.8337, 0.849], ["Sr", 0.615, 0.2725, 0.8001], ["Sr", 0.5071, 0.4291, 0.749], ["O", 0.3281, 0.6048, 0.6647], ["N", 0.1258, 0.931, 0.8037], ["N", 0.2798, 0.2057, 0.9647], ["N", 0.8361, 0.9161, 0.7207], ["O", 0.6874, 0.8743, 0.7667], ["N", 0.0043, 0.2283, 0.9694], ["Ti", 0.9118, 0.2231, 0.7987], ["Sr", 0.1255, 0.9035, 0.8928], ["O", 0.6764, 0.8379, 0.9631], ["O", 0.7214, 0.5957, 0.721], ["O", 0.545, 0.03, 0.5995], ["N", 0.3052, 0.6844, 0.959], ["O", 0.8562, 0.4119, 0.6626], ["Ti", 0.1995, 0.3666, 0.9004], ["Sr", 0.3366, 0.2012, 0.6861], ["O", 0.8825, 0.8206, 0.912], ["N", 0.6586, 0.8183, 0.604], ["O", 0.9995, 0.3982, 0.7835], ["O", 0.3656, 0.5638, 0.7653], ["Sr", 0.8238, 0.2341, 0.9254], ["N", 0.853, 0.1128, 0.8696], ["Ti", 0.8306, 0.947, 0.8919], ["O", 0.0972, 0.0598, 0.6632], ["Sr", 0.282, 0.3931, 0.8037], ["O", 0.1205, 0.4117, 0.7284], ["O", 0.0447, 0.7459, 0.8505], ["O", 0.8406, 0.7749, 0.8169], ["Sr", 0.4589, 0.8582, 0.6853], ["O", 0.0976, 0.4462, 0.9134], ["O", 0.8322, 0.429, 0.8887], ["Sr", 0.466, 0.3291, 0.933], ["Ti", 0.1049, 0.1567, 0.951], ["Ti", 0.8483, 0.57, 0.7419], ["O", 0.3719, 0.1817, 0.6352], ["Ti", 0.1456, 0.5936, 0.9402], ["Sr", 0.0724, 0.5492, 0.8689], ["O", 0.9937, 0.5111, 0.9628], ["N", 0.8727, 0.1351, 0.604], ["O", 0.6844, 0.5766, 0.865], ["O", 0.811, 0.6917, 0.964], ["Sr", 0.8834, 0.059, 0.6781], ["Sr", 0.4784, 0.8176, 0.7888], ["Sr", 0.2692, 0.9502, 0.9527], ["Ti", 0.4852, 0.3547, 0.6219], ["Sr", 0.4257, 0.6278, 0.6198], ["O", 0.3044, 0.7255, 0.598], ["Sr", 0.704, 0.2472, 0.6974], ["Ti", 0.455, 0.0556, 0.7403], ["N", 0.8729, 0.425, 0.73], ["Ti", 0.7613, 0.7569, 0.7017], ["O", 0.5975, 0.0719, 0.8937], ["O", 0.5055, 0.2254, 0.7239], ["O", 0.604, 0.2145, 0.8519], ["O", 0.1653, 0.3548, 0.8634], ["N", 0.0129, 0.9678, 0.9629]]}, "structure_after_r2scan": {"lattice_angstrom": [[9.567, 5.524, 0.0], [-9.567, 5.524, 0.0], [0.0, 0.0, 49.889]], "sites_fractional": [["Ga", 0.9986, 0.5039, 0.5563], ["Ga", 0.1587, 0.8504, 0.5625], ["Ga", 0.0121, 0.9982, 0.561], ["Ga", 0.1746, 0.3419, 0.557], ["Ga", 0.3303, 0.6827, 0.5639], ["Ga", 0.3165, 0.1519, 0.5642], ["Ga", 0.4831, 0.4789, 0.5644], ["Ga", 0.6666, 0.8223, 0.565], ["Ga", 0.5128, 0.0023, 0.563], ["Ga", 0.6605, 0.3287, 0.5647], ["Ga", 0.8285, 0.6589, 0.5643], ["Ga", 0.8438, 0.1579, 0.5666], ["N", 0.161, 0.676, 0.5498], ["N", 0.3417, 0.9988, 0.55], ["N", 0.1672, 0.174, 0.5477], ["N", 0.3348, 0.5128, 0.5497], ["N", 0.5054, 0.8341, 0.5497], ["N", 0.4922, 0.319, 0.5501], ["N", 0.6565, 0.6497, 0.5512], ["N", 0.8376, 0.9925, 0.5501], ["N", 0.6794, 0.1716, 0.5513], ["N", 0.8265, 0.4925, 0.5499], ["N", 0.9879, 0.8237, 0.5474], ["N", 0.0021, 0.3354, 0.5507], ["Ga", 0.1682, 0.6701, 0.5102], ["Ga", 0.3357, 0.0004, 0.5108], ["Ga", 0.167, 0.1663, 0.5091], ["Ga", 0.3363, 0.5042, 0.5103], ["Ga", 0.5018, 0.8342, 0.511], ["Ga", 0.4991, 0.3312, 0.5112], ["Ga", 0.6654, 0.6649, 0.5118], ["Ga", 0.8331, 0.9981, 0.5113], ["Ga", 0.6687, 0.1679, 0.5118], ["Ga", 0.8298, 0.4993, 0.5103], ["Ga", 0.998, 0.8314, 0.5095], ["Ga", 0.9983, 0.3312, 0.5098], ["N", 0.0, 0.5, 0.4975], ["N", 0.1667, 0.8333, 0.4975], ["N", 0.0, 0.0, 0.4975], ["N", 0.1667, 0.3333, 0.4975], ["N", 0.3333, 0.6667, 0.4975], ["N", 0.3333, 0.1667, 0.4975], ["N", 0.5, 0.5, 0.4975], ["N", 0.6667, 0.8333, 0.4975], ["N", 0.5, 0.0, 0.4975], ["N", 0.6667, 0.3333, 0.4975], ["N", 0.8333, 0.6667, 0.4975], ["N", 0.8333, 0.1667, 0.4975], ["Ga", 0.0, 0.5, 0.4583], ["Ga", 0.1667, 0.8333, 0.4583], ["Ga", 0.0, 0.0, 0.4583], ["Ga", 0.1667, 0.3333, 0.4583], ["Ga", 0.3333, 0.6667, 0.4583], ["Ga", 0.3333, 0.1667, 0.4583], ["Ga", 0.5, 0.5, 0.4583], ["Ga", 0.6667, 0.8333, 0.4583], ["Ga", 0.5, 0.0, 0.4583], ["Ga", 0.6667, 0.3333, 0.4583], ["Ga", 0.8333, 0.6667, 0.4583], ["Ga", 0.8333, 0.1667, 0.4583], ["N", 0.1667, 0.6667, 0.4455], ["N", 0.3333, 1.0, 0.4455], ["N", 0.1667, 0.1667, 0.4455], ["N", 0.3333, 0.5, 0.4455], ["N", 0.5, 0.8333, 0.4455], ["N", 0.5, 0.3333, 0.4455], ["N", 0.6667, 0.6667, 0.4455], ["N", 0.8333, 1.0, 0.4455], ["N", 0.6667, 0.1667, 0.4455], ["N", 0.8333, 0.5, 0.4455], ["N", 0.0, 0.8333, 0.4455], ["N", 1.0, 0.3333, 0.4455], ["Ga", 0.1667, 0.6667, 0.4062], ["Ga", 0.3333, 1.0, 0.4062], ["Ga", 0.1667, 0.1667, 0.4062], ["Ga", 0.3333, 0.5, 0.4062], ["Ga", 0.5, 0.8333, 0.4062], ["Ga", 0.5, 0.3333, 0.4062], ["Ga", 0.6667, 0.6667, 0.4062], ["Ga", 0.8333, 1.0, 0.4062], ["Ga", 0.6667, 0.1667, 0.4062], ["Ga", 0.8333, 0.5, 0.4062], ["Ga", 0.0, 0.8333, 0.4062], ["Ga", 1.0, 0.3333, 0.4062], ["N", 0.0, 0.5, 0.3934], ["N", 0.1667, 0.8333, 0.3934], ["N", 0.0, 0.0, 0.3934], ["N", 0.1667, 0.3333, 0.3934], ["N", 0.3333, 0.6667, 0.3934], ["N", 0.3333, 0.1667, 0.3934], ["N", 0.5, 0.5, 0.3934], ["N", 0.6667, 0.8333, 0.3934], ["N", 0.5, 0.0, 0.3934], ["N", 0.6667, 0.3333, 0.3934], ["N", 0.8333, 0.6667, 0.3934], ["N", 0.8333, 0.1667, 0.3934], ["Ga", 0.0, 0.5, 0.3542], ["Ga", 0.1667, 0.8333, 0.3542], ["Ga", 0.0, 0.0, 0.3542], ["Ga", 0.1667, 0.3333, 0.3542], ["Ga", 0.3333, 0.6667, 0.3542], ["Ga", 0.3333, 0.1667, 0.3542], ["Ga", 0.5, 0.5, 0.3542], ["Ga", 0.6667, 0.8333, 0.3542], ["Ga", 0.5, 0.0, 0.3542], ["Ga", 0.6667, 0.3333, 0.3542], ["Ga", 0.8333, 0.6667, 0.3542], ["Ga", 0.8333, 0.1667, 0.3542], ["N", 0.1667, 0.6667, 0.3413], ["N", 0.3333, 1.0, 0.3413], ["N", 0.1667, 0.1667, 0.3413], ["N", 0.3333, 0.5, 0.3413], ["N", 0.5, 0.8333, 0.3413], ["N", 0.5, 0.3333, 0.3413], ["N", 0.6667, 0.6667, 0.3413], ["N", 0.8333, 1.0, 0.3413], ["N", 0.6667, 0.1667, 0.3413], ["N", 0.8333, 0.5, 0.3413], ["N", 0.0, 0.8333, 0.3413], ["N", 1.0, 0.3333, 0.3413], ["H", 0.3333, 1.0, 0.3209], ["H", 0.1667, 0.1667, 0.3209], ["H", 0.3333, 0.5, 0.3209], ["H", 0.5, 0.8333, 0.3209], ["H", 0.6667, 0.6667, 0.3209], ["H", 0.6667, 0.1667, 0.3209], ["H", 0.8333, 0.5, 0.3209], ["H", 0.0, 0.8333, 0.3209], ["H", 1.0, 0.3333, 0.3209], ["Ga", 0.9996, 0.5025, 0.9998], ["Ga", 0.1662, 0.8338, 0.0095], ["Ga", 0.0054, 0.9991, 0.0008], ["Ga", 0.1521, 0.3237, 0.9987], ["Ga", 0.3365, 0.6709, 0.9962], ["Ga", 0.3277, 0.178, 0.9989], ["Ga", 0.4984, 0.4983, 0.0057], ["Ga", 0.6706, 0.8377, 0.9983], ["Ga", 0.5137, 0.0051, 0.9966], ["Ga", 0.6726, 0.3373, 0.9943], ["Ga", 0.8316, 0.6657, 0.9999], ["Ga", 0.863, 0.1771, 0.9977], ["N", 0.1698, 0.6675, 0.0131], ["N", 0.337, 0.0063, 0.0109], ["N", 0.1633, 0.1671, 0.0152], ["N", 0.3281, 0.4968, 0.0107], ["N", 0.5028, 0.8341, 0.0117], ["N", 0.5045, 0.3332, 0.0122], ["N", 0.6653, 0.668, 0.0127], ["N", 0.8375, 0.0008, 0.0125], ["N", 0.6816, 0.1735, 0.0093], ["N", 0.8325, 0.5013, 0.012], ["N", 0.9965, 0.8288, 0.0149], ["N", 0.0038, 0.3457, 0.0152], ["Ga", 0.1667, 0.6632, 0.0525], ["Ga", 0.3377, 0.0044, 0.0517], ["Ga", 0.1661, 0.167, 0.0527], ["Ga", 0.3299, 0.4989, 0.0513], ["Ga", 0.5004, 0.8336, 0.0508], ["Ga", 0.5016, 0.3319, 0.0518], ["Ga", 0.6677, 0.6687, 0.0523], ["Ga", 0.8336, 0.001, 0.0514], ["Ga", 0.6706, 0.1689, 0.0496], ["Ga", 0.8327, 0.4991, 0.051], ["Ga", 0.9971, 0.833, 0.0535], ["Ga", 0.9998, 0.334, 0.0527], ["N", 0.0, 0.5, 0.0649], ["N", 0.1667, 0.8333, 0.0649], ["N", 0.0, 0.0, 0.0649], ["N", 0.1667, 0.3333, 0.0649], ["N", 0.3333, 0.6667, 0.0649], ["N", 0.3333, 0.1667, 0.0649], ["N", 0.5, 0.5, 0.0649], ["N", 0.6667, 0.8333, 0.0649], ["N", 0.5, 0.0, 0.0649], ["N", 0.6667, 0.3333, 0.0649], ["N", 0.8333, 0.6667, 0.0649], ["N", 0.8333, 0.1667, 0.0649], ["Ga", 0.0, 0.5, 0.1041], ["Ga", 0.1667, 0.8333, 0.1041], ["Ga", 0.0, 0.0, 0.1041], ["Ga", 0.1667, 0.3333, 0.1041], ["Ga", 0.3333, 0.6667, 0.1041], ["Ga", 0.3333, 0.1667, 0.1041], ["Ga", 0.5, 0.5, 0.1041], ["Ga", 0.6667, 0.8333, 0.1041], ["Ga", 0.5, 0.0, 0.1041], ["Ga", 0.6667, 0.3333, 0.1041], ["Ga", 0.8333, 0.6667, 0.1041], ["Ga", 0.8333, 0.1667, 0.1041], ["N", 0.1667, 0.6667, 0.1169], ["N", 0.3333, 1.0, 0.1169], ["N", 0.1667, 0.1667, 0.1169], ["N", 0.3333, 0.5, 0.1169], ["N", 0.5, 0.8333, 0.1169], ["N", 0.5, 0.3333, 0.1169], ["N", 0.6667, 0.6667, 0.1169], ["N", 0.8333, 1.0, 0.1169], ["N", 0.6667, 0.1667, 0.1169], ["N", 0.8333, 0.5, 0.1169], ["N", 0.0, 0.8333, 0.1169], ["N", 1.0, 0.3333, 0.1169], ["Ga", 0.1667, 0.6667, 0.1562], ["Ga", 0.3333, 1.0, 0.1562], ["Ga", 0.1667, 0.1667, 0.1562], ["Ga", 0.3333, 0.5, 0.1562], ["Ga", 0.5, 0.8333, 0.1562], ["Ga", 0.5, 0.3333, 0.1562], ["Ga", 0.6667, 0.6667, 0.1562], ["Ga", 0.8333, 1.0, 0.1562], ["Ga", 0.6667, 0.1667, 0.1562], ["Ga", 0.8333, 0.5, 0.1562], ["Ga", 0.0, 0.8333, 0.1562], ["Ga", 1.0, 0.3333, 0.1562], ["N", 0.0, 0.5, 0.169], ["N", 0.1667, 0.8333, 0.169], ["N", 0.0, 0.0, 0.169], ["N", 0.1667, 0.3333, 0.169], ["N", 0.3333, 0.6667, 0.169], ["N", 0.3333, 0.1667, 0.169], ["N", 0.5, 0.5, 0.169], ["N", 0.6667, 0.8333, 0.169], ["N", 0.5, 0.0, 0.169], ["N", 0.6667, 0.3333, 0.169], ["N", 0.8333, 0.6667, 0.169], ["N", 0.8333, 0.1667, 0.169], ["Ga", 0.0, 0.5, 0.2082], ["Ga", 0.1667, 0.8333, 0.2082], ["Ga", 0.0, 0.0, 0.2082], ["Ga", 0.1667, 0.3333, 0.2082], ["Ga", 0.3333, 0.6667, 0.2082], ["Ga", 0.3333, 0.1667, 0.2082], ["Ga", 0.5, 0.5, 0.2082], ["Ga", 0.6667, 0.8333, 0.2082], ["Ga", 0.5, 0.0, 0.2082], ["Ga", 0.6667, 0.3333, 0.2082], ["Ga", 0.8333, 0.6667, 0.2082], ["Ga", 0.8333, 0.1667, 0.2082], ["N", 0.1667, 0.6667, 0.2211], ["N", 0.3333, 1.0, 0.2211], ["N", 0.1667, 0.1667, 0.2211], ["N", 0.3333, 0.5, 0.2211], ["N", 0.5, 0.8333, 0.2211], ["N", 0.5, 0.3333, 0.2211], ["N", 0.6667, 0.6667, 0.2211], ["N", 0.8333, 1.0, 0.2211], ["N", 0.6667, 0.1667, 0.2211], ["N", 0.8333, 0.5, 0.2211], ["N", 0.0, 0.8333, 0.2211], ["N", 1.0, 0.3333, 0.2211], ["H", 0.3333, 1.0, 0.2415], ["H", 0.1667, 0.1667, 0.2415], ["H", 0.3333, 0.5, 0.2415], ["H", 0.5, 0.8333, 0.2415], ["H", 0.6667, 0.6667, 0.2415], ["H", 0.6667, 0.1667, 0.2415], ["H", 0.8333, 0.5, 0.2415], ["H", 0.0, 0.8333, 0.2415], ["H", 1.0, 0.3333, 0.2415], ["O", 0.7813, 0.4539, 0.8248], ["O", 0.0847, 0.7647, 0.6445], ["Ti", 0.5043, 0.1213, 0.8827], ["O", 0.3513, 0.7244, 0.8794], ["N", 0.6795, 0.003, 0.6511], ["Ti", 0.3163, 0.0489, 0.7824], ["Sr", 0.9419, 0.8775, 0.7698], ["O", 0.6906, 0.8275, 0.8931], ["N", 0.3666, 0.4441, 0.7103], ["O", 0.6034, 0.7081, 0.6925], ["Ti", 0.8628, 0.8553, 0.9466], ["N", 0.6113, 0.9989, 0.7255], ["O", 0.2954, 0.6956, 0.8241], ["N", 0.5803, 0.8995, 0.8419], ["Sr", 0.8224, 0.5694, 0.6451], ["Ti", 0.0612, 0.1625, 0.8556], ["Sr", 0.5324, 0.6411, 0.8653], ["Sr", 0.0922, 0.6498, 0.7978], ["O", 0.8941, 0.0292, 0.9248], ["O", 0.8655, 0.6623, 0.5995], ["O", 0.2601, 0.9699, 0.7455], ["O", 0.176, 0.2133, 0.9128], ["O", 0.3686, 0.984, 0.8595], ["O", 0.5533, 0.5739, 0.8161], ["O", 0.7894, 0.1551, 0.8173], ["N", 0.4745, 0.0195, 0.777], ["Sr", 0.1054, 0.5524, 0.6821], ["N", 0.0682, 0.1627, 0.8194], ["Ti", 0.7231, 0.5896, 0.8191], ["N", 0.3936, 0.2352, 0.7857], ["Ti", 0.306, 0.5516, 0.7326], ["N", 0.2658, 0.921, 0.6898], ["Ti", 0.684, 0.979, 0.6148], ["O", 0.8939, 0.1907, 0.7182], ["Sr", 0.7603, 0.249, 0.6299], ["N", 0.1547, 0.9972, 0.5888], ["Ti", 0.0879, 0.8576, 0.674], ["O", 0.6739, 0.368, 0.9585], ["O", 0.9174, 0.1304, 0.7654], ["Ti", 0.7658, 0.9919, 0.7402], ["O", 0.379, 0.0717, 0.9105], ["Sr", 0.5301, 0.8502, 0.9278], ["O", 0.4204, 0.4896, 0.9056], ["Ti", 0.0406, 0.8714, 0.8321], ["Sr", 0.1693, 0.1817, 0.621], ["Sr", 0.8588, 0.5617, 0.9295], ["N", 0.5252, 0.456, 0.6529], ["Ti", 0.458, 0.5388, 0.6799], ["N", 0.2982, 0.7247, 0.7246], ["O", 0.8636, 0.7841, 0.669], ["Ti", 0.7252, 0.4055, 0.8622], ["O", 0.132, 0.7211, 0.9247], ["O", 0.0403, 0.9839, 0.8645], ["Ti", 0.9662, 0.3157, 0.7472], ["Ti", 0.7116, 0.0774, 0.8521], ["O", 0.026, 0.7036, 0.7543], ["O", 0.5722, 0.316, 0.8865], ["O", 0.6487, 0.3526, 0.6026], ["O", 0.5037, 0.9999, 0.9608], ["Sr", 0.3113, 0.9175, 0.622], ["O", 0.0188, 0.7131, 0.7009], ["N", 0.3832, 0.3825, 0.5974], ["O", 0.7501, 0.5543, 0.7775], ["Ti", 0.1865, 0.8071, 0.7233], ["Sr", 0.9082, 0.8637, 0.6206], ["Ti", 0.392, 0.832, 0.8497], ["Sr", 0.6547, 0.2565, 0.7951], ["Sr", 0.5089, 0.4123, 0.7487], ["O", 0.3457, 0.6008, 0.6649], ["N", 0.1485, 0.9211, 0.803], ["N", 0.2881, 0.2015, 0.9635], ["N", 0.8523, 0.9, 0.7203], ["O", 0.7147, 0.8726, 0.7675], ["N", 0.0174, 0.2291, 0.9691], ["Ti", 0.9494, 0.2005, 0.7999], ["Sr", 0.1594, 0.8845, 0.8901], ["O", 0.6988, 0.8466, 0.9617], ["O", 0.7387, 0.5682, 0.7212], ["O", 0.5455, 0.0192, 0.5998], ["N", 0.3188, 0.6697, 0.9592], ["O", 0.8733, 0.4025, 0.665], ["Ti", 0.2411, 0.3862, 0.8997], ["Sr", 0.3461, 0.1805, 0.6865], ["O", 0.916, 0.8146, 0.9125], ["N", 0.6682, 0.8109, 0.6028], ["O", 0.0433, 0.3807, 0.7874], ["O", 0.3731, 0.5455, 0.7648], ["Sr", 0.8662, 0.2315, 0.9169], ["N", 0.8876, 0.1128, 0.8705], ["Ti", 0.8689, 0.9408, 0.8924], ["O", 0.1015, 0.0387, 0.6626], ["Sr", 0.3054, 0.3844, 0.8051], ["O", 0.1166, 0.4437, 0.728], ["O", 0.0704, 0.7408, 0.8482], ["O", 0.8632, 0.7746, 0.8162], ["Sr", 0.4863, 0.8516, 0.686], ["O", 0.1254, 0.4522, 0.9123], ["O", 0.8667, 0.439, 0.8845], ["Sr", 0.4731, 0.3181, 0.9299], ["Ti", 0.1118, 0.1536, 0.9495], ["Ti", 0.8499, 0.555, 0.7484], ["O", 0.3833, 0.1707, 0.635], ["Ti", 0.1583, 0.5876, 0.9406], ["Sr", 0.1087, 0.5492, 0.8662], ["O", 0.0022, 0.5057, 0.9625], ["N", 0.8741, 0.1359, 0.6034], ["O", 0.7049, 0.5654, 0.8577], ["O", 0.8274, 0.6888, 0.9637], ["Sr", 0.8941, 0.049, 0.68], ["Sr", 0.51, 0.7838, 0.7916], ["Sr", 0.2779, 0.9541, 0.9513], ["Ti", 0.4944, 0.3442, 0.622], ["Sr", 0.4407, 0.6212, 0.6202], ["O", 0.3084, 0.7089, 0.599], ["Sr", 0.7286, 0.2593, 0.7041], ["Ti", 0.4683, 0.0268, 0.7402], ["N", 0.8415, 0.3804, 0.748], ["Ti", 0.7772, 0.7358, 0.7025], ["O", 0.6319, 0.0727, 0.8931], ["O", 0.5081, 0.1995, 0.7247], ["O", 0.6424, 0.2076, 0.8499], ["O", 0.2016, 0.3605, 0.8629], ["N", 0.0293, 0.9659, 0.9642]]}, "definitions": "The barrier for holes is the channel's valence edge less the insulator's, and that for electrons is the insulator's conduction edge less the channel's. By our own rule, the glass's valence edge passes over one filled level for every 20 anions, which in oxides usually puts it 0.2 to 0.7 eV under the highest, and with nitrogen can put it further. Its conduction edge passes over up to as many empty levels that are spread over fewer than ten atoms.", "run_times": ["r²SCAN and HSE06 on the channel's crystal (4 atoms): 11 s on 16 vCPUs (Intel Xeon).", "melt, quench and vibrations of the glass with PET-MAD, 6 runs (106 atoms): 2,241 to 2,331 s each on 4 vCPUs (AMD EPYC).", "r²SCAN relaxation of the glass in the DFT code, 6 runs (106 atoms): 180 to 660 s each on 16 vCPUs (AMD EPYC, Intel Xeon).", "levels of the glass in the DFT code, once with HSE06 and twice with dielectric-dependent PBE0, 6 runs (106 atoms): 313 to 678 s each on 16 vCPUs (AMD EPYC, Intel Xeon).", "melt and quench of the insulator on the channel with PET-MAD, 10 runs (291 atoms): 719 to 1,641 s each on 16 vCPUs (AMD EPYC, Intel Xeon).", "r²SCAN relaxation of the stack in the DFT code, 10 runs (381 atoms): 580 to 1,296 s each on 16 vCPUs (AMD EPYC, Intel Xeon)."]}